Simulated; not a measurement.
{"formula": "LaYFe2Si2", "space_group": "P4mm", "property": "Bader charges", "method": {"name": "r²SCAN, with Bader's analysis of the density", "program": "our DFT code", "known_error": "In our tests on over 100 crystals, our DFT code's and VASP's mean charges of an element differed by 0.01 e in the median, and by about 0.3 e at most, in perchlorates, where our DFT code's match a calculation with all the electrons."}, "notes": ["Sites are numbered by element in the order of the structure's list, and are given only where an element's atoms differ by 0.05 e or more.", "A Bader charge is not an oxidation state: in a salt it's usually smaller, and in an alloy it also counts how the atoms share the space.", "Our own script averages the atoms' charges, and gives any maximum of the density on a bond between two like atoms of a non-metal or metalloid to those atoms.", "Electrons between the atoms, as in an electride, count as an atom's unless the density has a maximum there.", "The remaining notes are on the crystal's structure and ground state.", "r²SCAN puts the magnetic metals Cr, Fe and Co too low in energy beside many of their compounds, so one that has been made can seem unstable, most of all where that element is among its competing phases.", "r²SCAN can give a metal moments that are too large, or that the real one lacks, and can choose the wrong order."], "caution": "The crystal's structure or ground state is in some doubt; see the notes after the results.", "values": {"mean_charges_e": {"La": 1.23, "Y": 1.5, "Fe": -0.17, "Si": -1.19}, "charges_of_unlike_sites_e": {"Si1": -1.28, "Si2": -1.1}, "mean_basin_volumes_Å3": {"La": 24.5, "Y": 18.0, "Fe": 13.7, "Si": 23.7}}, "structure": {"cell": {"a": 4.127, "c": 6.884}, "sites": [["La", "1a", 0, 0, 0], ["Y", "1b", 0.5, 0.5, 0.3636], ["Fe", "2c", 0.5, 0, 0.6643], ["Si", "1a", 0, 0, 0.4827], ["Si", "1b", 0.5, 0.5, 0.8437]], "relaxed_in": "r²SCAN", "starting_structure": "a calculated one from the Open Quantum Materials Database"}, "ground_state": {"method": "r²SCAN", "program": "our DFT code", "energy_above_hull_meV_per_atom": 81, "magnetic_order": "antiferromagnetic"}, "notes_on_the_results": {"notes": ["The remaining notes are on the crystal's structure and ground state.", "In its magnetic order, a distortion strains the crystal by up to 0.8%, which is averaged out in the structure that is given."]}, "run_times": {"this_property": ["Our DFT code, r²SCAN single point with Bader charges (12 atoms, 400 k-points, spin-polarised): 78 s on 16 vCPUs (AMD EPYC)."]}}